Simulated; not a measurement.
{"formula": "Li3TbBi2", "space_group": "P-3m1", "property": "optical response and colour of a metal", "method": {"name": "r²SCAN", "program": "our DFT code", "known_error": "In our tests on 21 metals, its reflectance near 633 nm missed the measured one by 4 percentage points in the median, but by 19 to 28 in copper, TiN and AuAl₂, and in an earlier test by 38 in VN."}, "notes": ["The spectrum is that of independent particles, without local fields or spin–orbit coupling. The free electrons' damping isn't calculated, but taken as 0.1 eV. The transitions between bands are smeared by 0.1 eV, and their lifetimes, which would smooth peaks and dips, are left out.", "A reflectance is a flat surface's at normal incidence, and the colour is that of its mirror reflection in daylight. They and ε are means over polarisations. The film is free-standing and has that mean ε, and the sunlight is AM1.5G. The sphere is far smaller than the wavelength, and a value for a range is a mean over photon energy. The dip is the lowest clear local minimum from 390 to 750 nm, and its place is only rough.", "The 4f electrons of Tb are held in the core, so every transition from or to them is missing.", "The remaining notes are on the crystal's structure and ground state.", "Tb is calculated as trivalent, with its 4f electrons held in the core, so their moment and levels are left out. Its PAW file is pslibrary's, regenerated with an added f projector that was set by agreement with VASP.", "The ground state's values with spin–orbit coupling are our DFT code's without it, plus the changes that VASP finds in r²SCAN, since our DFT code can't add it with our PAW files that hold 4f electrons in the core."], "caution": "Some of these results are doubtful; see the notes after them.", "structure": {"cell": {"a": 4.634, "c": 7.329}, "sites": [["Li", "1a", 0, 0, 0], ["Li", "2d", "1/3", "2/3", 0.1479], ["Tb", "1b", 0, 0, 0.5], ["Bi", "2d", "1/3", "2/3", 0.7472]], "relaxed_in": "r²SCAN", "starting_structure": "a measured one from the Crystallography Open Database"}, "values": {"unscreened_plasma_energy_of_free_electrons_eV": null, "polarisation_of_plasmon_and_onset": "none, as they are those of the mean ε", "lowest_plasmon_eV": null, "interband_onset_eV": 1.03, "reflectance_percent": {"450 nm": 45, "550 nm": 42, "633 nm": 46, "650 nm": 47}, "permittivity_at_633_nm": {"ε1": 10, "ε2": 17}, "dip_in_reflectance": {"wavelength_nm": 510, "reflectance_percent": 39}, "interband_ε2": {"0.5 eV": 0.19, "0.75 eV": 0.05, "1 eV": 0.62, "1.25 eV": 5.9, "1.5 eV": 13, "2 eV": 16, "3 eV": 14, "5 eV": 11}, "colour_CIELAB": {"L*": 71, "a*": 5, "b*": -1, "C*": 5}, "sunlight_absorbed_by_an_opaque_piece_percent": 56, "daylight_through_a_10_nm_film_percent": 31, "width_of_hyperbolic_range_eV": 0.0, "absorption_of_a_small_sphere_in_water_um2_per_um3": {"400 to 700 nm": 11, "700 to 1350 nm": 1.8}, "mean_interband_ε2_from_800_to_2500_nm": 3.5}, "ground_state": {"method": "r²SCAN", "program": "our DFT code", "energy_above_hull_meV_per_atom": 0, "magnetic_order_without_4f_moments": "none"}, "notes_on_the_results": {"notes": ["In this method it is a semimetal, whose few free carriers depend on how the Fermi level is smeared. Their plasma energy comes out about 0.5 eV (0.4 across c and 0.7 along c), which is too rough to count as a value, and the plasmon gets none either.", "Up to 8 eV, the mean ε₂ of the transitions between bands has local peaks of 20 at 1.8 eV and 16 at 2.8 eV. It first reaches 1 at 1.03 eV.", "At 633 nm, depending on the polarisation, it reflects 49% across c and 40% along c, a contrast of 9 points.", "The absorption of a small sphere of it in water has no strong, clear peak between 0.5 and 5 eV, but rises to 50 μm² per μm³ by 5 eV. The sphere's plasmon needs ε₁ near −3.5 and a small ε₂.", "From 4.04 eV to 4.48 eV, ε₁ is negative for one polarisation and positive for another. But to count as hyperbolic it has to be larger in size than ε₂ in both, and no such range is 0.05 eV wide. Within that stretch it comes nearest at 4.34 eV, where ε is 2.7 + 12i across c and −3.1 + 14i along c.", "The remaining notes are on the crystal's structure and ground state.", "The ground state's bands, in r²SCAN, touch or overlap only slightly, and that functional can close a real gap."]}, "run_times": {"this_property": ["Our DFT code, r²SCAN single point with independent-particle optics (6 atoms, 450 k-points, 44 empty bands): 4.1 min on 4 vCPUs (AMD EPYC)."]}}